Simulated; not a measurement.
{"subject": "A step of wet etching: the Si–N bond of Si(OH)₃–N(CH₃)₂, attacked in water by F⁻, with 3 further water molecules", "context": "The cluster is a free molecule that stands for one site of SiCN, with no lattice to hold it. The etchant is met in ammonium fluoride and buffered HF. Clusters and etchants are crossed systematically, so this needn't be a workable etch, and one step's rate isn't a film's etch rate.", "cluster_smiles": "C[N:2](C)[Si:1](O)(O)O", "etchant_smiles": "[F-:3]", "numbered_atoms": "1 is the centre, 2 leaves it, and 3 or an atom like it attacks. Protons on N, O, S and halogens are free to move, so the names are of the starting forms.", "total_charge": -1, "method": {"search": "A learned potential (OrbMol-v2), with a correction for the solvent that we fitted to DFT, searched at random for the complexes, intermediates and saddles, with protons passing directly or by way of the other molecules. It kept only paths on which the named etchant breaks the named bond, though a water may bind the centre too, and which leave the cluster's other bonds whole. So an attack by another of the molecules, on another bond or on a capping group may be faster. Most of that search ran on a quicker network that we taught to copy the potential, which then refined the lowest. All structures are closed shells, so no path by way of radicals, or of the solid's own electrons and holes, was searched.", "structures_and_vibrations": "B3LYP-D4 in PySCF, in a C-PCM continuum of water with SMD's radii (but at least 2 Å for metals), then converged the lowest candidates, followed each saddle downhill to both its ends by relaxations in short steps, and gave the vibrations, by differences of its forces. Its basis is def2-SVP on H to F, and def2-TZVP on heavier atoms without the main groups' f functions, with diffuse functions on N, chalcogens and halogens. Every structure, vibration and energy here is from DFT or beyond. ", "energies": "Final energies are single points by PySCF, in the def2-TZVPD basis with density fitting, in SMD's continuum of water at 25 °C, with SMD18's radii for Br and I and at least 2 Å for each metal. Elements past Kr have def2's scalar-relativistic core potentials, and there is no other relativity, no spin–orbit coupling and no counterpoise correction. The second continuum is C-PCM, with 1.2 times the van der Waals radii (1.32 Å for H, and at least 2.4 Å for metals) and no surface tensions. The values in a vacuum are on the same structures. There most ions with two or more negative charges don't bind their last electrons, which only the basis holds in. CCSD(T) is a composite estimate of its basis limit in a vacuum, with ωB97M-V's solvation energy added: Hartree–Fock in quadruple zeta, MP2's correlation extrapolated from triple and quadruple zeta (both by PySCF), and Psi4's DLPNO-CCSD(T) less its local MP2 in triple zeta, with its normal cut-offs, but for a tight one on pairs and looser ones on triples. The bases are jun-cc-pV(n+d)Z for H, B to F and Al to Cl, cc-pwCVnZ for the d block, and aug-cc-pwCVnZ less its highest diffuse shell for the heavier p block, with core potentials from Cu on. The d block's outer cores and the heavier p block's d shells are correlated, and other cores are frozen. On 14 small reactions of ours, the local approximation was 0.014 eV (0.6% of their mean size) from canonical CCSD(T) on average, and at most 0.04 eV (3%), and bound every complex a little too weakly.", "charges_and_bond_orders": "Charges, Wiberg's bond orders (both in intrinsic atomic orbitals) and frontier levels are ωB97M-V's in SMD. Atoms are numbered by their lines in that point's own structure, and angles are in degrees.", "free_energies": "A free energy adds to each method's energy the zero-point and thermal terms of a rigid rotor and harmonic oscillator, with Grimme's free-rotor entropy for soft modes, at 1 mol/L. Each state is the lowest arrangement that was found for it, with no symmetry number or entropy of conformers, so values are for one bond. Changes of conformer and of hydrogen bonds, the moves of protons away from an intermediate's centre or within the reactants' and products' complexes, and a metal's uptake of water are all taken to be fast.", "barriers_and_rates": "The barrier is the largest rise in free energy along the path, from the separate reactants, their complex, or any intermediate that is reached before that rise's top. B3LYP-D4, with estimated thermal terms, judges which minima off the path are so reached. But where such a minimum seemed deep enough to raise the barrier, and its way in lay within about 30 kJ/mol of that top, ωB97M-V at 25 °C settles it for all methods. Every method's barrier is along the path that is lowest by ωB97M-V, which needn't be its own lowest. Rates are Eyring's, with no tunnelling or recrossing. The continuum is that of pure water at 25 °C at every temperature, which is a rough stand-in for a hot or concentrated bath, and its own entropy is counted in the energy. Bringing molecules together costs a gas's entropy here, so a barrier from the separate reactants probably grows too fast with temperature, by roughly 15 kJ/mol in 100 K, and these rates give no reliable activation energy."}, "known_errors": "These calculations missed their check against measurements, in every method. On 31 measured rates of molecules in water, ωB97M-V's barriers are 13 kJ/mol (17%) off on average, which is over a hundredfold in rate. It orders 49 of 53 clearly different pairs of molecules' rates rightly, but its differences are about as far off as the measured ones are large. Against 19 etch rates of Si, Ge and their compounds, each taken as one site's barrier, it's 27 kJ/mol (30%) off, and orders only 16 of 21 clear pairs rightly, so it doesn't predict selectivities. Its 22 activation energies are 30 kJ/mol (51%) too low on average. No molecule tested an oxidation, fluoride's attack on Si, or any bond of Si or Ge but Si–O, and nothing tested HfO₂, ZrO₂, a low-k film or any III–V compound but AlN. For Si–N bonds, ωB97M-V's barriers are 38 kJ/mol (40%) too low on average against six etch rates of silicon nitride, and they wrongly make it faster than silica in dilute HF. In our own tests, three new searches in place of the one, with an earlier and less thorough way of following them up, moved 102 barriers by 4 kJ/mol (6%) on average, 13 of them by over 10, and by at most 26. Converging and vibrating the structures again in a triple-zeta basis on every atom moved 21 smaller cases' barriers by 1.2 kJ/mol (1.4%) on average, and by at most 4. The forces leave out the grid's response. Adding it, on a finer grid, moved 34 structures' free energies by 0.3 kJ/mol on average (0.4% of a typical barrier), and by at most 3.", "separate_reactants": {"about": "The zero of every level is the cluster alone at 1 mol/L, and the etchant together with its waters at 1 mol/L, each in the continuum.", "cluster": {"centre": "Si4", "centre's_charge": 1.89, "centre's_neighbours": [{"atoms": "Si4–N2", "group": "N(C)(C), which leaves", "length_ang": 1.695, "bond_order": 0.79, "charge": -0.72, "hydrogen_bonds_accepted": 0}, {"atoms": "Si4–O5", "group": "OH", "length_ang": 1.651, "bond_order": 0.72, "charge": -0.92, "hydrogen_bonds_accepted": 0, "angle_from_the_leaving_atom": 117}, {"atoms": "Si4–O6", "group": "OH", "length_ang": 1.644, "bond_order": 0.74, "charge": -0.92, "hydrogen_bonds_accepted": 0, "angle_from_the_leaving_atom": 107}, {"atoms": "Si4–O7", "group": "OH", "length_ang": 1.646, "bond_order": 0.74, "charge": -0.91, "hydrogen_bonds_accepted": 0, "angle_from_the_leaving_atom": 110}], "highest_filled_eV": -8.751, "lowest_empty_eV": 0.744}, "etchant_with_its_waters": {"molecules": "F⁻ + 3 H₂O", "highest_filled_eV": -11.043, "imaginary_modes_counted_as_real_per_cm": ["44i"]}}, "mechanism": "associative: the centre takes a new group, and the bond breaks afterwards", "lowest_path_found": [{"point": "the reactants' complex", "molecules": "SiC₂H₉NO₃ + F⁻ + 3 H₂O", "free_energy_at_25_C_kJ_per_mol": {"ωB97M-V": 17.5, "PBE0-D3(BJ)": 15.4, "r²SCAN-D4": 3.3, "LC-ωPBE-D3(BJ)": 22.1, "CCSD(T)": 20.2, "ωB97M-V in C-PCM": 20.0}, "energy_without_thermal_terms_by_ωB97M-V_kJ_per_mol": -70.6, "centre": "Si4", "centre's_charge": 1.84, "centre's_neighbours": [{"atoms": "Si4–N2", "group": "NH(C)(C), which leaves", "length_ang": 1.876, "bond_order": 0.47, "charge": -0.52, "hydrogen_bonds_accepted": 0}, {"atoms": "Si4–O5", "group": "OH", "length_ang": 1.646, "bond_order": 0.73, "charge": -0.91, "hydrogen_bonds_accepted": 0, "angle_from_the_leaving_atom": 104}, {"atoms": "Si4–O6", "group": "O", "length_ang": 1.57, "bond_order": 1.05, "charge": -1.1, "hydrogen_bonds_accepted": 2, "angle_from_the_leaving_atom": 107}, {"atoms": "Si4–O7", "group": "OH", "length_ang": 1.626, "bond_order": 0.78, "charge": -0.96, "hydrogen_bonds_accepted": 0, "angle_from_the_leaving_atom": 103}]}, {"point": "saddle 1", "what": "Between the two ends of its descents, Si4–F8 forms.", "unstable_mode_per_cm": "193i", "that_mode_mostly_changes": ["Si4–F8"], "free_energy_at_25_C_kJ_per_mol": {"ωB97M-V": 46.9, "PBE0-D3(BJ)": 54.4, "r²SCAN-D4": 38.4, "LC-ωPBE-D3(BJ)": 55.4, "CCSD(T)": 51.6, "ωB97M-V in C-PCM": 51.8}, "energy_without_thermal_terms_by_ωB97M-V_kJ_per_mol": -38.3, "centre": "Si4", "centre's_charge": 1.82, "centre's_neighbours": [{"atoms": "Si4–N2", "group": "NH(C)(C), which leaves", "length_ang": 1.921, "bond_order": 0.44, "charge": -0.48, "hydrogen_bonds_accepted": 0}, {"atoms": "Si4–O5", "group": "OH", "length_ang": 1.656, "bond_order": 0.72, "charge": -0.92, "hydrogen_bonds_accepted": 0, "angle_from_the_leaving_atom": 93}, {"atoms": "Si4–O6", "group": "O", "length_ang": 1.578, "bond_order": 0.99, "charge": -1.09, "hydrogen_bonds_accepted": 2, "angle_from_the_leaving_atom": 101}, {"atoms": "Si4–O7", "group": "OH", "length_ang": 1.657, "bond_order": 0.72, "charge": -0.92, "hydrogen_bonds_accepted": 0, "angle_from_the_leaving_atom": 93}, {"atoms": "Si4–F8", "group": "F", "length_ang": 2.294, "bond_order": 0.2, "charge": -0.7, "hydrogen_bonds_accepted": 2, "angle_from_the_leaving_atom": 167}]}, {"point": "intermediate 1", "what": "an adduct", "molecules": "SiC₂H₉NO₃F⁻ + 3 H₂O", "free_energy_at_25_C_kJ_per_mol": {"ωB97M-V": 1.9, "PBE0-D3(BJ)": 8.4, "r²SCAN-D4": -5.6, "LC-ωPBE-D3(BJ)": 8.1, "CCSD(T)": 2.1, "ωB97M-V in C-PCM": 4.2}, "energy_without_thermal_terms_by_ωB97M-V_kJ_per_mol": -72.6, "centre": "Si4", "centre's_charge": 1.85, "centre's_neighbours": [{"atoms": "Si4–N2", "group": "NH(C)(C), which leaves", "length_ang": 2.071, "bond_order": 0.34, "charge": -0.47, "hydrogen_bonds_accepted": 0}, {"atoms": "Si4–O5", "group": "OH", "length_ang": 1.683, "bond_order": 0.69, "charge": -0.93, "hydrogen_bonds_accepted": 0, "angle_from_the_leaving_atom": 85}, {"atoms": "Si4–O6", "group": "OH", "length_ang": 1.685, "bond_order": 0.68, "charge": -0.93, "hydrogen_bonds_accepted": 0, "angle_from_the_leaving_atom": 84}, {"atoms": "Si4–O7", "group": "O", "length_ang": 1.608, "bond_order": 0.86, "charge": -1.04, "hydrogen_bonds_accepted": 3, "angle_from_the_leaving_atom": 91}, {"atoms": "Si4–F8", "group": "F", "length_ang": 1.74, "bond_order": 0.48, "charge": -0.66, "hydrogen_bonds_accepted": 0, "angle_from_the_leaving_atom": 171}]}, {"point": "saddle 2", "what": "Between the two ends of its descents, Si4–N2 breaks.", "unstable_mode_per_cm": "126i", "that_mode_mostly_changes": ["N2–Si4"], "free_energy_at_25_C_kJ_per_mol": {"ωB97M-V": 4.4, "PBE0-D3(BJ)": 10.8, "r²SCAN-D4": -2.8, "LC-ωPBE-D3(BJ)": 13.7, "CCSD(T)": 5.0, "ωB97M-V in C-PCM": 7.5}, "energy_without_thermal_terms_by_ωB97M-V_kJ_per_mol": -65.1, "centre": "Si4", "centre's_charge": 1.88, "centre's_neighbours": [{"atoms": "Si4–N2", "group": "NH(C)(C), which leaves", "length_ang": 2.396, "bond_order": 0.21, "charge": -0.49, "hydrogen_bonds_accepted": 0}, {"atoms": "Si4–O5", "group": "OH", "length_ang": 1.671, "bond_order": 0.7, "charge": -0.93, "hydrogen_bonds_accepted": 0, "angle_from_the_leaving_atom": 79}, {"atoms": "Si4–O6", "group": "O", "length_ang": 1.594, "bond_order": 0.9, "charge": -1.04, "hydrogen_bonds_accepted": 3, "angle_from_the_leaving_atom": 87}, {"atoms": "Si4–O7", "group": "OH", "length_ang": 1.666, "bond_order": 0.71, "charge": -0.91, "hydrogen_bonds_accepted": 0, "angle_from_the_leaving_atom": 85}, {"atoms": "Si4–F8", "group": "F", "length_ang": 1.686, "bond_order": 0.52, "charge": -0.64, "hydrogen_bonds_accepted": 0, "angle_from_the_leaving_atom": 171}]}, {"point": "the products' complex", "molecules": "SiHO₃F²⁻ + C₂H₈N⁺ + 3 H₂O", "free_energy_at_25_C_kJ_per_mol": {"ωB97M-V": -15.4, "PBE0-D3(BJ)": -20.9, "r²SCAN-D4": -33.6, "LC-ωPBE-D3(BJ)": -10.0, "CCSD(T)": -16.2, "ωB97M-V in C-PCM": -8.5}, "energy_without_thermal_terms_by_ωB97M-V_kJ_per_mol": -95.8, "centre": "Si4", "centre's_charge": 1.86, "centre's_neighbours": [{"atoms": "Si4–N2", "group": "NH₂(C)(C), which leaves", "length_ang": 3.524, "bond_order": 0, "charge": -0.35, "hydrogen_bonds_accepted": 0}, {"atoms": "Si4–O5", "group": "OH", "length_ang": 1.676, "bond_order": 0.68, "charge": -0.94, "hydrogen_bonds_accepted": 0}, {"atoms": "Si4–O6", "group": "O", "length_ang": 1.593, "bond_order": 0.93, "charge": -1.12, "hydrogen_bonds_accepted": 2}, {"atoms": "Si4–O7", "group": "O", "length_ang": 1.6, "bond_order": 0.91, "charge": -1.11, "hydrogen_bonds_accepted": 2}, {"atoms": "Si4–F8", "group": "F", "length_ang": 1.657, "bond_order": 0.56, "charge": -0.62, "hydrogen_bonds_accepted": 0}]}], "barrier": {"at_25_C_kJ_per_mol": {"ωB97M-V": 46.9, "PBE0-D3(BJ)": 54.4, "r²SCAN-D4": 38.4, "LC-ωPBE-D3(BJ)": 55.4, "CCSD(T)": 51.6, "ωB97M-V in C-PCM": 51.8}, "range_over_the_methods_kJ_per_mol": 17.0, "that_range_as_percent_of_ωB97M-V's_barrier": 36, "by_ωB97M-V_it_runs": "from the separate reactants to saddle 1", "its_parts_by_ωB97M-V_kJ_per_mol": {"energy_in_a_vacuum": -22.5, "the_continuum": -15.8, "zero_point_energy": 22.3, "thermal_enthalpy": -6.7, "minus_T_times_entropy": 69.6}, "the_same_rise_by_the_structures'_B3LYP-D4_kJ_per_mol": 51.6}, "rates": [{"celsius": 25, "barrier_by_ωB97M-V_kJ_per_mol": 46.9, "log10_of_the_rate_per_second_with_1_mol_per_L_of_etchant": {"ωB97M-V": 4.6, "PBE0-D3(BJ)": 3.3, "r²SCAN-D4": 6.1, "LC-ωPBE-D3(BJ)": 3.1, "CCSD(T)": 3.8, "ωB97M-V in C-PCM": 3.7}, "log10_of_the_dilute_rate_constant_from_the_separate_reactants_by_ωB97M-V_L_per_mol_s": 4.6}, {"celsius": 80, "barrier_by_ωB97M-V_kJ_per_mol": 59.3, "log10_of_the_rate_per_second_with_1_mol_per_L_of_etchant": {"ωB97M-V": 4.1, "PBE0-D3(BJ)": 3.0, "r²SCAN-D4": 5.3, "LC-ωPBE-D3(BJ)": 2.8, "CCSD(T)": 3.4, "ωB97M-V in C-PCM": 3.4}}], "net_reaction": {"about": "That bond's reaction with the neutral reagent, between separate molecules in the continuum with no explicit water, each at 1 mol/L but for water, which is pure. Against eight measured equilibria, ωB97M-V's net reactions are 28 kJ/mol (109%) too favourable for the four in which HF replaces a borate's OH, and 6 (47%) off on average for the rest. Against the NBS tables (Wagman et al., J. Phys. Chem. Ref. Data 11, Suppl. 2, 1982), ωB97M-V in SMD hydrates a lone HF 14 kJ/mol (43%) too weakly, and a water 4 kJ/mol (16%) too strongly, which by itself makes the side with HF too high.", "smiles": "CN(C)[Si](O)(O)O + F >> CNC + O[Si](O)(O)F", "free_energy_at_25_C_kJ_per_mol": {"ωB97M-V": -96.8, "PBE0-D3(BJ)": -93.7, "r²SCAN-D4": -102.7, "LC-ωPBE-D3(BJ)": -91.7, "CCSD(T)": -97.5, "ωB97M-V in C-PCM": -88.8}, "energy_without_thermal_terms_by_ωB97M-V_kJ_per_mol": -89.8}, "other_saddles_or_held_points": {"about": "These are the structures' own B3LYP-D4 energies, with no thermal terms, above the reactants' complex. None is on the paths above.", "list": [{"between": ["intermediate 1", "an adduct"], "is_a_saddle": true, "energy_kJ_per_mol": 36.5, "changing_bonds_ang": ["O–H 1.16", "O–H 1.26"]}, {"between": ["an adduct", "an adduct"], "is_a_saddle": true, "energy_kJ_per_mol": 57.6, "changing_bonds_ang": ["N–H 1.36", "O–H 1.17"]}, {"between": ["the reactants' complex", "an adduct"], "is_a_saddle": true, "energy_kJ_per_mol": 65.7, "changing_bonds_ang": ["Si–F 2.13"]}]}, "starts_in_the_search": 9246, "series": ["Si(OH)₃ bound to N, in which what changes is the group that leaves", "Si(OH)₃–N(CH₃)₂ with each etchant"], "structures_ang": {"the separate cluster": ["C -0.734 -1.609 0.202", "N -0.436 -0.232 -0.171", "C -1.621 0.531 -0.548", "Si 1.054 0.529 0.104", "O 1.184 1.485 1.444", "O 1.303 1.565 -1.148", "O 2.243 -0.597 0.274", "H 0.183 -2.155 0.464", "H -1.419 -1.657 1.071", "H -1.221 -2.142 -0.635", "H -2.350 0.585 0.283", "H -2.131 0.061 -1.409", "H -1.355 1.558 -0.833", "H 1.069 1.070 2.311", "H 1.915 2.305 -1.016", "H 2.316 -1.298 -0.391"], "the reactants' complex": ["C -0.280 -1.869 -1.291", "N -0.481 -1.178 0.013", "C -1.181 -2.059 0.991", "Si -1.237 0.529 -0.163", "O -2.801 0.222 -0.577", "O -0.351 1.322 -1.188", "O -1.330 1.050 1.375", "F 0.907 1.754 2.303", "O 0.909 3.399 0.185", "O 2.048 -0.265 1.057", "O 2.218 0.735 -1.560", "H 0.303 -1.225 -1.958", "H 0.256 -2.813 -1.122", "H -1.259 -2.080 -1.743", "H -2.187 -2.287 0.618", "H -1.253 -1.543 1.955", "H -0.610 -2.990 1.108", "H -3.003 0.124 -1.519", "H 1.685 0.508 1.568", "H -0.459 1.347 1.802", "H 0.994 2.890 1.027", "H 0.443 2.752 -0.397", "H 2.273 0.104 0.174", "H 1.248 0.970 -1.466", "H 2.679 1.586 -1.601", "H 0.468 -0.985 0.409"], "saddle 1": ["C -1.412 1.075 -2.162", "N -1.027 1.413 -0.764", "C -2.118 2.160 -0.079", "Si -0.334 -0.097 0.201", "O -1.799 -0.869 0.242", "O 0.811 -0.589 -0.767", "O 0.058 0.820 1.525", "F 0.114 -1.783 1.692", "O 0.949 -3.258 -0.421", "O 2.651 -1.517 2.390", "O 3.306 -0.257 -0.051", "H -0.569 0.586 -2.661", "H -2.273 0.395 -2.140", "H -1.685 1.995 -2.699", "H -2.369 3.057 -0.663", "H -3.000 1.512 -0.004", "H -1.788 2.451 0.924", "H -1.740 -1.657 0.806", "H 2.995 -1.056 1.594", "H 0.360 0.265 2.260", "H 0.969 -2.319 -0.748", "H 0.638 -3.077 0.490", "H 1.695 -1.658 2.169", "H 2.341 -0.343 -0.342", "H 3.458 0.695 0.040", "H -0.228 2.054 -0.830"], "intermediate 1": ["C -0.646 -0.589 2.727", "N 0.045 -0.274 1.458", "C 1.052 -1.310 1.146", "Si -1.176 0.215 -0.142", "O -1.782 -1.344 0.039", "O -1.722 1.442 0.875", "O 0.099 0.503 -1.079", "F -2.403 0.588 -1.317", "O 1.136 -1.460 -2.489", "O 2.156 1.853 -0.190", "O -0.201 1.932 -3.263", "H -1.344 0.217 2.978", "H 0.084 -0.709 3.543", "H -1.205 -1.527 2.610", "H 1.619 -1.017 0.256", "H 1.743 -1.441 1.993", "H 0.543 -2.263 0.951", "H -2.504 -1.531 -0.577", "H -2.434 1.961 0.474", "H 1.367 1.315 -0.519", "H 0.930 -1.234 -3.407", "H 0.724 -0.718 -1.946", "H 2.772 1.193 0.159", "H 0.558 0.600 1.606", "H 0.702 2.213 -3.468", "H -0.113 1.386 -2.418"], "saddle 2": ["C -0.092 2.235 1.823", "N 0.030 1.386 0.633", "C 1.315 1.572 -0.048", "Si -0.619 -0.903 0.916", "O -2.030 -0.110 1.333", "O -0.276 -1.090 -0.629", "O 0.596 -0.949 2.056", "F -1.173 -2.438 1.341", "O -1.176 0.559 -2.474", "O -1.215 -3.217 -1.893", "O 2.192 -1.690 -1.354", "H -1.084 2.104 2.273", "H 0.668 1.944 2.566", "H 0.058 3.304 1.586", "H 2.134 1.216 0.597", "H 1.506 2.635 -0.283", "H 1.329 0.993 -0.979", "H -2.723 -0.707 1.652", "H -0.714 1.642 -0.018", "H 1.208 -0.203 2.068", "H -0.820 -0.048 -1.755", "H -0.503 1.248 -2.566", "H -0.870 -2.415 -1.396", "H -1.160 -2.968 -2.827", "H 1.258 -1.464 -1.063", "H 2.161 -2.635 -1.560"], "the products' complex": ["C -0.600 2.483 0.766", "N 0.078 1.410 0.010", "C 1.476 1.708 -0.367", "Si -1.165 -1.831 0.619", "O -2.738 -1.477 1.078", "O -1.109 -1.900 -0.971", "O -0.112 -0.885 1.366", "F -0.942 -3.363 1.209", "O -1.424 0.375 -2.194", "O 2.412 -1.423 0.882", "O 1.467 -1.960 -1.770", "H -0.623 3.403 0.165", "H -1.625 2.162 0.993", "H -0.055 2.666 1.701", "H 2.073 1.848 0.544", "H 1.508 2.621 -0.976", "H 1.872 0.862 -0.942", "H -2.854 -1.237 2.009", "H -0.472 1.192 -0.849", "H 0.040 0.499 0.585", "H -2.363 0.608 -2.162", "H -1.356 -0.533 -1.738", "H 1.445 -1.241 1.118", "H 2.638 -2.240 1.351", "H 0.502 -1.951 -1.511", "H 1.926 -1.797 -0.919"]}, "run_times": ["search by a learned potential (OrbMol-v2) plus a model of solvation (26 atoms): 1,314 s on 32 vCPUs (Intel Xeon).", "convergence of saddles, with the descents to their ends, by B3LYP-D4 in C-PCM water, in PySCF, 5 runs (26 atoms): 492 to 941 s each on 8 vCPUs (AMD EPYC, Intel Xeon).", "relaxation of the lowest candidates by B3LYP-D4 in C-PCM water, in PySCF, 3 runs (26 atoms): 345 to 453 s each on 8 vCPUs (AMD EPYC, Intel Xeon).", "vibrations by B3LYP-D4 in C-PCM water, in PySCF, 6 runs (16 to 26 atoms): 126 to 757 s each on 16 vCPUs (AMD EPYC, Intel Xeon).", "def2-TZVPD single points in PySCF, in four functionals in SMD water, and in ωB97M-V also in C-PCM and a vacuum, 12 runs (2 to 26 atoms): 11 to 921 s each on 4 vCPUs (AMD EPYC, Intel Xeon).", "search by a learned potential (OrbMol-v2) plus a model of solvation, 2 runs (10 to 16 atoms): 71 to 170 s each on 16 vCPUs (AMD EPYC, Intel Xeon).", "relaxation of the lowest candidates by B3LYP-D4 in C-PCM water, in PySCF, 5 runs (2 to 16 atoms): 12 to 198 s each on 4 vCPUs (AMD EPYC, Intel Xeon).", "vibrations by B3LYP-D4 in C-PCM water, in PySCF, 4 runs (2 to 10 atoms): 7 to 75 s each on 4 vCPUs (AMD EPYC, Intel Xeon).", "search by a learned potential (OrbMol-v2) plus a model of solvation, 3 runs (2 to 10 atoms): 11 to 142 s each on 4 vCPUs (AMD EPYC)."]}